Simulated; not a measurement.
{"formula": "RhSnS", "space_group": "P2_1/c", "property": "band gap under pressure", "method": {"name": "r²SCAN, from cells of slightly less and more volume with the shape and atoms relaxed, at 0 K", "program": "dft", "known_error": "In our tests of r²SCAN on nine mostly stiff crystals without moments, the gap's dE/d ln V was on average 1.0 eV from the measured one and its dE/dP 7 meV per GPa, though a soft crystal's error per GPa can be many times that."}, "notes": ["The slopes leave out spin–orbit coupling, which can change them."], "caution": "Some of these results are doubtful; see the notes after them.", "values": {"gap_slope_with_pressure_meV_per_GPa": 0.1, "gap_slope_with_log_volume_eV": -0.01, "least_direct_gap_slope_with_log_volume_eV": -1.99, "hydrostatic_bulk_modulus_GPa": 126}, "structure": {"cell": {"a": 6.234, "b": 6.208, "c": 6.264, "beta": 111.93}, "sites": [["Rh", "4e", 0.2024, 0.0128, 0.1945], ["Sn", "4e", 0.3516, 0.6319, 0.1272], ["S", "4e", 0.1499, 0.1313, 0.8186]], "relaxed_in": "r²SCAN", "starting_structure": "a calculated one from the Alexandria database"}, "ground_state": {"method": "r²SCAN", "program": "dft", "energy_above_hull_meV_per_atom": 0, "band_gap_eV": 0.25, "band_gap_with_spin_orbit_eV": 0.26, "magnetic_order": "none"}, "notes_on_the_results": {"notes": ["With 1% less and more volume (steps of 0.01 in ln V), and the shape and atoms relaxed, the pressure changes by +1.29 and −1.23 GPa, which is a bulk modulus of 126 GPa. Each 1% of volume changes a by 0.33%, b by 0.30% and c by 0.35%, and the angles too.", "The r²SCAN gap changes by 0 meV when squeezed and by 0 meV when stretched, so dE/d ln V is −0.01 eV and dE/dP is 0.1 meV per GPa.", "The least direct gap changes by +20 meV when squeezed and by −20 meV when stretched, so its dE/d ln V is −1.99 eV and its dE/dP is 15.9 meV per GPa.", "A slope of under 1 eV in the volume is within the method's error, so even its sign is unsure.", "The remaining notes are on the crystal's structure and ground state.", "In r²SCAN, a gap as narrow as this crystal's is often half the real one, or less."]}, "run_times": {"this_property": ["r²SCAN relaxation in a fixed cell, 7 runs (12 atoms, 180 k-points): from 10 s (1 step) to 22 s (5 steps) on 16 vCPUs (AMD EPYC), summing to 1.9 min.", "r²SCAN single point with band energies, 3 runs (12 atoms, 5×5×5 k-mesh): from 16 s (bands at 203 k-points) to 18 s (bands at 186 k-points) on 16 vCPUs (AMD EPYC), summing to 51 s.", "Together these used 44 vCPU-minutes."]}}